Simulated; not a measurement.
{"material": "amorphous Zr₀.₇Zn₀.₃O₁.₂₄N₀.₃₁ on 4H-SiC", "family": "amorphous insulators on GaN and silicon carbide", "design": {"channel": "4H-SiC", "host": "Zr", "guest": "Zn", "share": 0.3, "nitrogen": 0.2}, "what": "one cell of amorphous Zr₀.₇Zn₀.₃O₁.₂₄N₀.₃₁", "formula": "Zn13Zr30N14O52", "method": "Quenched from the melt with the learned potential PET-MAD, which also gave the vibrations, and relaxed with its cell in r²SCAN (our DFT code). The gap with vibrations is from one snapshot, so its difference from the gap at rest is noisy. A gap is at Γ. It passes over one filled level for every 20 anions, and up to as many empty ones that are spread over fewer than ten atoms. The optical permittivity is from r²SCAN in VASP.", "check_against_measurements": {"summary": "Barriers for holes were compared with 18 photoemission values from three groups, mostly of simple oxides on GaN. A change of insulator within one group's values was 0.63 eV off, against 1.03 eV for predicting no change, but among the metal oxides alone it was hardly better than predicting no change. Barriers for electrons failed the same check (1.6 eV off, no better than no change), and oxynitrides, the interface's own dipole and the other properties are unchecked.", "properties": {"barrier for holes": {"bar": "missed, with an error in a change of 0.63 eV, where 0.5 was allowed and predicting no change gives 1.03", "least_change_taken_as_resolved": "0.65 eV"}}, "failed": {"barrier for electrons": "an error in a change of 1.63 eV, against a bar of 0.50 and 1.60 for predicting no change"}}, "known_limit": "Against 12 measured cases on GaN and SiC, ten of this method's conduction edges were within about 0.8 eV, as often high as low. MgO's was about 3 eV too low, and that of an oxide of Al and Ti 1.5 eV too high. So a change in the barrier for electrons between insulators was no better than predicting none.", "caveats": ["By our own rule, a cell is partly crystallised if its cations' strongest Bragg peak is over half a perfect crystal's. Glassy ones have 0.15 to 0.4 of it, and some lie between.", "The hybrid's gaps of these glasses can miss those of real films by about 2 eV either way. Silica's is 9.9 eV against a measured 8.9 (Afanas'ev and Stesmans, 2000), and MgO's barriers on GaN are 2.3 eV for holes and 0.1 for electrons, against a measured 1.2 and 2.8 (Supardan and colleagues, 2019)."], "quench_ps": 14.4, "partly_crystallised": false, "density_g_cm3": 5.473, "optical_permittivity_zz": 5.146, "gap_ev": {"r2scan": 3.122, "hse06": 3.979, "dielectric_dependent_pbe0": 4.279, "dielectric_dependent_pbe0_with_vibrations": 4.222}, "cations": {"Zn": {"anions_around": 4.077, "median_bond_angstrom": 1.986}, "Zr": {"anions_around": 6.333, "median_bond_angstrom": 2.144}}, "largest_force_left_ev_angstrom": 0.047, "structure_from_learned_potential": {"lattice_angstrom": [[11.226, 0.0, 0.0], [0.0, 11.226, 0.0], [0.0, 0.0, 11.226]], "sites_fractional": [["Zr", 0.6583, 0.5024, 0.6079], ["Zn", 0.4056, 0.0323, 0.3898], ["Zr", 0.8729, 0.8841, 0.2461], ["O", 0.9718, 0.7045, 0.1836], ["Zn", 0.5117, 0.2254, 0.587], ["O", 0.9092, 0.0749, 0.5293], ["Zn", 0.4953, 0.0424, 0.0168], ["O", 0.0819, 0.9392, 0.6125], ["O", 0.1392, 0.4231, 0.5175], ["N", 0.9819, 0.1031, 0.9729], ["O", 0.3604, 0.1489, 0.9798], ["Zr", 0.8607, 0.7531, 0.8143], ["O", 0.9544, 0.7288, 0.6588], ["N", 0.465, 0.8721, 0.0521], ["O", 0.5649, 0.3436, 0.9395], ["O", 0.1877, 0.5349, 0.2822], ["Zr", 0.9249, 0.1561, 0.3521], ["O", 0.3063, 0.0313, 0.2225], ["Zn", 0.3472, 0.189, 0.1494], ["Zr", 0.8652, 0.214, 0.6451], ["Zn", 0.0586, 0.0151, 0.0949], ["Zn", 0.5735, 0.5754, 0.1996], ["N", 0.0023, 0.4688, 0.7314], ["O", 0.4999, 0.3991, 0.6324], ["O", 0.9077, 0.6397, 0.9496], ["N", 0.1018, 0.1979, 0.4118], ["O", 0.7933, 0.4155, 0.0148], ["Zn", 0.3931, 0.636, 0.3955], ["Zr", 0.908, 0.8956, 0.5567], ["O", 0.4989, 0.1666, 0.7496], ["N", 0.7198, 0.8743, 0.5786], ["Zr", 0.3143, 0.4168, 0.5865], ["N", 0.4593, 0.6261, 0.8638], ["O", 0.8228, 0.5355, 0.5289], ["Zr", 0.8045, 0.0097, 0.9817], ["O", 0.6544, 0.6924, 0.0715], ["Zr", 0.6487, 0.3344, 0.1182], ["O", 0.3052, 0.2295, 0.6062], ["Zr", 0.0017, 0.5492, 0.5672], ["O", 0.2933, 0.3628, 0.7959], ["Zr", 0.6726, 0.9634, 0.7305], ["Zr", 0.5887, 0.8238, 0.1958], ["O", 0.7584, 0.188, 0.0404], ["O", 0.8683, 0.2972, 0.4843], ["O", 0.7878, 0.0255, 0.3424], ["N", 0.499, 0.418, 0.1894], ["Zr", 0.3335, 0.1855, 0.8091], ["Zr", 0.3082, 0.8433, 0.1686], ["O", 0.7367, 0.5051, 0.2159], ["O", 0.3011, 0.4672, 0.0015], ["O", 0.1205, 0.6775, 0.5048], ["O", 0.5374, 0.1646, 0.1485], ["Zr", 0.3248, 0.4863, 0.173], ["Zr", 0.4161, 0.7042, 0.6889], ["O", 0.7229, 0.2643, 0.2793], ["O", 0.2688, 0.8071, 0.6931], ["O", 0.9513, 0.8132, 0.4022], ["O", 0.7142, 0.7694, 0.323], ["O", 0.0312, 0.8404, 0.8635], ["N", 0.2646, 0.0088, 0.4735], ["O", 0.4003, 0.7733, 0.5043], ["Zr", 0.1608, 0.1241, 0.5717], ["Zr", 0.855, 0.4566, 0.8382], ["O", 0.2149, 0.0643, 0.7696], ["O", 0.7597, 0.6014, 0.7686], ["Zr", 0.2238, 0.8413, 0.519], ["Zr", 0.6307, 0.0989, 0.2916], ["Zr", 0.927, 0.272, 0.0471], ["N", 0.5407, 0.9385, 0.3433], ["O", 0.8472, 0.2579, 0.8383], ["O", 0.025, 0.3947, 0.9612], ["O", 0.0305, 0.1758, 0.702], ["O", 0.5677, 0.6567, 0.5843], ["O", 0.7184, 0.8421, 0.8863], ["Zn", 0.8117, 0.5982, 0.0895], ["Zr", 0.0377, 0.023, 0.8126], ["Zr", 0.066, 0.7422, 0.0206], ["Zr", 0.0813, 0.6736, 0.3242], ["O", 0.5141, 0.1898, 0.4168], ["N", 0.1497, 0.6376, 0.8872], ["O", 0.1694, 0.891, 0.0617], ["Zr", 0.145, 0.4628, 0.8512], ["N", 0.0057, 0.0125, 0.2563], ["N", 0.4545, 0.695, 0.2472], ["O", 0.7285, 0.3735, 0.7156], ["O", 0.7085, 0.9595, 0.1419], ["O", 0.6371, 0.0576, 0.9008], ["Zr", 0.6047, 0.8029, 0.4646], ["Zn", 0.1644, 0.0525, 0.3245], ["Zn", 0.5074, 0.3636, 0.36], ["Zr", 0.6612, 0.2325, 0.8397], ["N", 0.9605, 0.3042, 0.2314], ["O", 0.6436, 0.4366, 0.4398], ["O", 0.5213, 0.8476, 0.7616], ["O", 0.2151, 0.8009, 0.3263], ["N", 0.8585, 0.9726, 0.7733], ["O", 0.3771, 0.4693, 0.424], ["Zn", 0.3095, 0.6474, 0.9483], ["Zn", 0.1239, 0.7378, 0.7483], ["O", 0.9799, 0.5158, 0.3729], ["O", 0.2959, 0.568, 0.6724], ["Zn", 0.4412, 0.4505, 0.8835], ["Zr", 0.5553, 0.7668, 0.9276], ["Zr", 0.8111, 0.4279, 0.3655], ["Zr", 0.1106, 0.3654, 0.3333], ["O", 0.2557, 0.3211, 0.2176], ["O", 0.6999, 0.1387, 0.6684], ["O", 0.2365, 0.6823, 0.1076], ["O", 0.9072, 0.8777, 0.0597]]}, "structure_after_r2scan": {"lattice_angstrom": [[11.22, -0.137, 0.066], [-0.137, 10.966, -0.076], [0.066, -0.076, 11.383]], "sites_fractional": [["Zr", 0.6617, 0.501, 0.6088], ["Zn", 0.4024, 0.0315, 0.3799], ["Zr", 0.8687, 0.88, 0.2455], ["O", 0.9674, 0.7004, 0.183], ["Zn", 0.4911, 0.2051, 0.5768], ["O", 0.9337, 0.0789, 0.5264], ["Zn", 0.5021, 0.0457, 0.0083], ["O", 0.085, 0.9343, 0.6107], ["O", 0.1393, 0.4246, 0.5217], ["N", 0.9769, 0.1087, 0.9727], ["O", 0.3691, 0.1543, 0.973], ["Zr", 0.8575, 0.7558, 0.8146], ["O", 0.9504, 0.7306, 0.6587], ["N", 0.4647, 0.8716, 0.0534], ["O", 0.5747, 0.3458, 0.9374], ["O", 0.2092, 0.5456, 0.3014], ["Zr", 0.9269, 0.1577, 0.352], ["O", 0.3075, 0.0371, 0.2173], ["Zn", 0.3522, 0.1976, 0.1414], ["Zr", 0.8716, 0.2204, 0.6467], ["Zn", 0.0511, 0.0204, 0.0938], ["Zn", 0.578, 0.5692, 0.2092], ["N", 0.0034, 0.4717, 0.7304], ["O", 0.5305, 0.366, 0.6724], ["O", 0.9058, 0.6402, 0.9475], ["N", 0.1068, 0.2025, 0.4065], ["O", 0.8007, 0.4159, 0.0234], ["Zn", 0.3733, 0.6265, 0.3893], ["Zr", 0.9046, 0.8953, 0.5596], ["O", 0.4952, 0.1255, 0.7323], ["N", 0.7151, 0.8793, 0.5745], ["Zr", 0.2995, 0.4091, 0.5922], ["N", 0.4585, 0.6247, 0.863], ["O", 0.8217, 0.5456, 0.5253], ["Zr", 0.7972, 0.0217, 0.9901], ["O", 0.6532, 0.6892, 0.0709], ["Zr", 0.649, 0.3306, 0.1134], ["O", 0.3028, 0.2208, 0.6067], ["Zr", 0.998, 0.5543, 0.5685], ["O", 0.2922, 0.3527, 0.7964], ["Zr", 0.669, 0.9691, 0.7299], ["Zr", 0.5786, 0.8176, 0.1978], ["O", 0.7739, 0.1817, 0.0815], ["O", 0.8751, 0.3017, 0.4853], ["O", 0.789, 0.0248, 0.3478], ["N", 0.4958, 0.4097, 0.1889], ["Zr", 0.3341, 0.171, 0.8036], ["Zr", 0.3013, 0.8497, 0.1632], ["O", 0.7372, 0.5039, 0.22], ["O", 0.301, 0.4715, 0.9988], ["O", 0.12, 0.682, 0.5027], ["O", 0.5419, 0.1621, 0.1457], ["Zr", 0.329, 0.4974, 0.1676], ["Zr", 0.4182, 0.7034, 0.6922], ["O", 0.7209, 0.2669, 0.2903], ["O", 0.2755, 0.811, 0.6913], ["O", 0.9471, 0.8097, 0.4006], ["O", 0.7059, 0.7609, 0.3213], ["O", 0.0258, 0.8451, 0.8656], ["N", 0.2616, 0.0113, 0.4678], ["O", 0.4006, 0.763, 0.5028], ["Zr", 0.1454, 0.118, 0.5624], ["Zr", 0.8595, 0.4549, 0.843], ["O", 0.2099, 0.0513, 0.7799], ["O", 0.7552, 0.5998, 0.7755], ["Zr", 0.2303, 0.8401, 0.5197], ["Zr", 0.6366, 0.0968, 0.2868], ["Zr", 0.9317, 0.2802, 0.0566], ["N", 0.5378, 0.9329, 0.3432], ["O", 0.8259, 0.2567, 0.8435], ["O", 0.0257, 0.4, 0.955], ["O", 0.037, 0.1862, 0.707], ["O", 0.5681, 0.654, 0.5917], ["O", 0.7187, 0.8522, 0.8862], ["Zn", 0.8116, 0.6002, 0.0919], ["Zr", 0.0305, 0.03, 0.8135], ["Zr", 0.0608, 0.7437, 0.0195], ["Zr", 0.0786, 0.6795, 0.3234], ["O", 0.5098, 0.1848, 0.4106], ["N", 0.1512, 0.6459, 0.8854], ["O", 0.1664, 0.8971, 0.0595], ["Zr", 0.1491, 0.4666, 0.8452], ["N", 0.0054, 0.01, 0.2555], ["N", 0.443, 0.678, 0.2382], ["O", 0.7582, 0.3764, 0.698], ["O", 0.705, 0.9569, 0.1482], ["O", 0.6456, 0.0802, 0.8967], ["Zr", 0.6016, 0.7985, 0.4638], ["Zn", 0.1646, 0.052, 0.3193], ["Zn", 0.5064, 0.3603, 0.3577], ["Zr", 0.6392, 0.253, 0.7947], ["N", 0.9648, 0.3109, 0.2363], ["O", 0.6414, 0.4352, 0.4451], ["O", 0.5227, 0.8463, 0.7662], ["O", 0.217, 0.8067, 0.3239], ["N", 0.8606, 0.9711, 0.7553], ["O", 0.3904, 0.4601, 0.4508], ["Zn", 0.3091, 0.6535, 0.9489], ["Zn", 0.1272, 0.7528, 0.7531], ["O", 0.9858, 0.5183, 0.3748], ["O", 0.293, 0.5612, 0.6856], ["Zn", 0.4411, 0.4461, 0.8862], ["Zr", 0.5587, 0.7643, 0.9301], ["Zr", 0.8099, 0.4289, 0.3672], ["Zr", 0.1177, 0.3703, 0.3326], ["O", 0.2529, 0.3275, 0.2105], ["O", 0.7062, 0.1402, 0.6543], ["O", 0.2231, 0.6817, 0.109], ["O", 0.9024, 0.8801, 0.0621]]}, "run_times": ["r²SCAN and HSE06 on the channel's crystal in our DFT code (8 atoms): 8 s on 16 vCPUs (Intel Xeon).", "melt, quench and vibrations of the glass with PET-MAD, 6 runs (109 atoms): 2,217 to 3,262 s each on 4 vCPUs (AMD EPYC).", "r²SCAN relaxation of the glass in our DFT code, 6 runs (109 atoms): 235 to 1,387 s each on 16 vCPUs (AMD EPYC, Intel Xeon).", "levels of the glass in our DFT code, once with HSE06 and twice with dielectric-dependent PBE0, 6 runs (109 atoms): 264 to 502 s each on 16 vCPUs (AMD EPYC, Intel Xeon).", "melt and quench of the insulator on the channel with PET-MAD, 10 runs (281 atoms): 1,092 to 2,116 s each on 16 vCPUs (AMD EPYC, Intel Xeon).", "r²SCAN relaxation of the stack in our DFT code, 10 runs (377 atoms): 192 to 466 s each on 16 vCPUs (AMD EPYC, Intel Xeon)."]}